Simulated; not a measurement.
{"formula": "Tl3Cr2SbSe6", "space_group": "C2/m", "property": "magnetic ground state among collinear orders", "method": {"name": "r²SCAN+rVV10", "program": "dft", "known_error": "On metals of V to Ni other than oxides and halides in our tests, it told rightly whether a magnet has a net moment or is an antiferromagnet in 82 of 96, made strong magnets' net moments 14% too large on average, and gave moments to 13 of 22 that have no magnetic order. Its competing phases and elements may have used any of our builds. Put on one zero, their energies agreed within 0.13 meV per atom in nine of ten, but about one magnetic run in fifty ended in another state."}, "notes": ["The moments are spins alone, and a site's is that within a sphere whose radius is about 0.4 of its atom's shortest bond.", "A label such as Se1 counts that element's sites, in the structure's order.", "The values with spin–orbit coupling rest on a further run, with no atom moved and the spins started along c. All the others leave it out.", "The polarisation is averaged over about 0.1 eV.", "Without a U, r²SCAN+rVV10 can turn an insulating sulfide or selenide with moments into a metal, as r²SCAN did GaV₄S₈ in our tests, though most such metals had no gap in HSE06 either.", "r²SCAN+rVV10 can give a metal moments that are too large, or that the real one lacks, and can choose the wrong order."], "caution": "Some of these results are doubtful; see the notes after them.", "values": {"magnetic_order": "ferromagnetic", "kind_of_order_is_decided_in_this_method": true, "net_moment_μB_per_formula_unit": 6.0, "magnetisation_T": 0.24, "site_moments_μB": {"Cr": 2.98, "Se1": -0.09, "Se2": -0.08}, "spin_polarisation_at_fermi_level_percent": 100, "whole_band_gap_of_the_insulating_spin_eV": 0.33, "with_spin_orbit": {"sizes_of_spin_moments_μB": {"Cr": 2.99}, "net_spin_moment_μB_per_formula_unit": 5.98}, "without_it_on_the_same_k_points": {"sizes_of_spin_moments_μB": {"Cr": 2.98}, "net_spin_moment_μB_per_formula_unit": 6.0}, "list_of_orders": [{"order": "parallel spins", "energy_meV_per_magnetic_atom": 0}, {"order": "spins opposed in none of the Cr–Cr pairs at 3.87 Å and half at 7.93 Å", "energy_meV_per_magnetic_atom": 7.0}, {"order": "spins opposed in none of the Cr–Cr pairs at 3.87 Å and all at 7.93 Å", "energy_meV_per_magnetic_atom": 12.9}, {"order": "spins opposed in 1/3 of the Cr–Cr pairs at 3.87 Å and half at 7.93 Å", "energy_meV_per_magnetic_atom": 36}, {"order": "spins opposed in all of the Cr–Cr pairs at 3.87 Å and all at 7.93 Å", "energy_meV_per_magnetic_atom": 55}]}, "structure": {"cell": {"a": 6.713, "b": 11.589, "c": 7.929, "beta": 106.4}, "sites": [["Tl", "2a", 0, 0, 0], ["Tl", "4g", 0, 0.344, 0], ["Cr", "4h", 0, 0.1669, 0.5], ["Sb", "2d", 0, 0.5, 0.5], ["Se", "4i", 0.2011, 0, 0.6845], ["Se", "8j", 0.244, 0.3199, 0.6913]], "relaxed_in": "r²SCAN+rVV10", "starting_structure": "a calculated one from the Alexandria database"}, "ground_state": {"method": "r²SCAN+rVV10", "program": "dft", "energy_above_hull_meV_per_atom": 20}, "notes_on_the_results": {"notes": ["By their coarse meshes of k-points, the list's energies can be several meV off.", "This is the lowest state found from 12 collinear starts. The list's distances and energies, per Cr, are from rougher runs with fewer k-points, on the structure relaxed from parallel spins. With the two compared states relaxed and with the full k-points, the best other state of short period (spins opposed in none of the pairs at 3.87 Å and all at 7.93 Å) lies 12.6 meV per Cr higher. An order that turns over less often, as with two layers up and two down, or unevenly, as with one spin in four, lies closer to parallel spins, at +7.0 meV per Cr with the full k-points, but isn't counted as the best other state. The list leaves out further states, from +38 up.", "It is a half-metal, with its gap in the minority spin."]}}